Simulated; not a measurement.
{"formula": "Fe2Co", "space_group": "I4/mmm", "property": "orbital make-up of the electronic states", "method": {"name": "r²SCAN, with Löwdin's projections of the states", "program": "our DFT code", "known_error": "In our tests on 61 crystals, our DFT code and VASP agreed within 0.05 eV on a centre and 1 point on a share nine times in ten, but another choice of orbitals often changes a share by 10 to 60% of itself, and typically moves a centre by 0.1 eV, or by 0.3 for an early metal's d and 0.7 for a metal's p."}, "notes": ["Our DFT code projects the states on free atoms' orbitals, made orthogonal by Löwdin's method, and our own script averages over energy, so counts and shares are approximate.", "A shell's centre is the mean energy of the middle 80% of its filled states, over all its element's atoms, and its marks are the means around their 10% and 90% points. Its count includes its share of the bonds, so a formally empty shell has one too.", "Energies are from the Fermi level, and states are counted down to −12 eV. A shell may have gaps between its marks, so its centre is a mean and needn't be a level. Weight in a distant band can pull a mark far out, and the centre too.", "Densities of states are of both spins, and are converged to about 5%, except beside narrow peaks and in dips. Those at the Fermi level are averaged over about 0.1 eV, so beside a steep edge they take in its tail.", "The rest of the states lies in shells that aren't named, such as most elements' outer s, or in no orbital, as between the atoms. Most metals' empty p shells aren't projected on, so their neighbours' counts and shares take in part of that weight.", "The remaining notes are on the crystal's structure and ground state.", "r²SCAN can give a metal moments that are too large, or that the real one lacks, and can choose the wrong order."], "values": {"filled_shells": {"Fe 3d": {"electrons_per_atom": 6.7, "centre_eV": -2.98, "lower_mark_eV": -5.1, "upper_mark_eV": -1.3}, "Co 3d": {"electrons_per_atom": 7.8, "centre_eV": -2.84, "lower_mark_eV": -4.9, "upper_mark_eV": -1.4}}, "states_at_the_fermi_level_per_eV_per_atom": 0.31, "mean_states_per_eV_per_atom_in_ranges_from_the_fermi_level": {"−1.5 to 0 eV": 0.74, "−0.3 to 0 eV": 0.27, "0 to 0.3 eV": 0.43, "0 to 1.5 eV": 0.76}, "shares_at_the_fermi_level_percent": {"Fe 3d": 59, "Co 3d": 12, "the rest": 28}, "states_at_the_fermi_level_per_eV_per_atom_of_its_element": {"Fe 3d": 0.27, "Co 3d": 0.11}}, "structure": {"cell": {"a": 2.833, "c": 8.612}, "sites": [["Fe", "4e", 0, 0, 0.3367], ["Co", "2a", 0, 0, 0]], "relaxed_in": "r²SCAN", "starting_structure": "a calculated one from the Alexandria database"}, "ground_state": {"method": "r²SCAN", "program": "our DFT code", "energy_above_hull_meV_per_atom": 0, "magnetic_order": "ferromagnetic"}, "notes_on_the_results": {"notes": ["Within 1.5 eV of the Fermi level the density of states, per eV and atom and averaged over about 0.1 eV, is highest (1.98) at the lower end of that range. Within 1.5 eV of the Fermi level it is lowest (0.27) at −0.15 eV."]}, "run_times": {"this_property": ["Our DFT code, r²SCAN single point with density of states (3 atoms, 13×13×13 k-mesh, 24×24×24 k-mesh for the density of states, spin-polarised): 16 s on 16 vCPUs (AMD EPYC)."]}}